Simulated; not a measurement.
{"formula": "YAgSn", "space_group": "P6_3mc", "property": "electron–phonon coupling and superconductivity", "method": {"name": "Harmonic phonons and their coupling to the electrons by linear response in r²SCAN, without spin–orbit coupling, and then the isotropic Eliashberg equations, with an assumed μ* of 0.13, the conventional value (arXiv:cond-mat/9604124), which we take at the phonons' root mean square energy", "program": "dft", "known_error": "In our tests on 39 superconductors it gave 0.3 to 5.5 times the measured transition temperature, and typically 1.3 times, on 20 its λ was typically 1.5 times the value inferred from experiment, and a few metals that hardly superconduct, or don't, got transitions of up to 12 K."}, "notes": ["The mesh of phonons stands for a supercell 14 Å wide. The electrons' smearing of 0.4 eV, with which the phonons were calculated, can hide a weak charge-density wave. For the sums over the Fermi surface, the phonons and their coupling were interpolated onto a much denser mesh.", "With an eighth of the points on the mesh for the Fermi surface, λ comes out within 1%. The full mesh's density of states is within 3% of the converged one. The phonons' own mesh wasn't refined. At q = (0.5, 0, 0) and q = (0.5, 0, 0.5) in the reciprocal axes of the cell that is given, where a distortion would double the primitive cell, the phonons are merely interpolated, so an instability there could be missed.", "A transition temperature of zero means that none was found down to 0.1 K."], "caution": "The crystal's structure or ground state is in some doubt; see the notes after the results.", "structure": {"cell": {"a": 4.705, "c": 7.447}, "sites": [["Y", "2a", 0, 0, 0], ["Ag", "2b", "1/3", "2/3", 0.1854], ["Sn", "2b", "1/3", "2/3", 0.7806]], "relaxed_in": "r²SCAN", "starting_structure": "a calculated one from the Materials Project"}, "values": {"electron_phonon_coupling_lambda": 0.08, "lambda_by_the_element_that_moves": {"Y": 0.02, "Ag": 0.03, "Sn": 0.03}, "three_lowest_branches_share_of_lambda_percent": 20, "most_strongly_coupled_share_of_the_zone_that_gives_half_of_lambda_percent": 16, "superconducting_temperature_K": 0.0, "superconducting_temperature_at_other_mu_star_K": {"0.10": 0, "0.16": 0}, "superconducting_temperature_anisotropic_K": 0.0, "sommerfeld_coefficient_with_phonon_enhancement_mJ_per_K2_per_mol_of_formula_units": 0.93, "states_of_both_spins_at_fermi_level_per_eV_per_atom": 0.12, "plasma_energy_eV": 1.8, "root_mean_square_fermi_speed_1e6_m_per_s": 0.49, "coupling_weighted_logarithmic_mean_phonon_energy_meV": 12, "coupling_weighted_root_mean_square_phonon_energy_meV": 14, "lambda_times_mean_square_phonon_energy_meV2": 16, "phonon_energy_below_which_half_of_lambda_lies_meV": 12, "highest_phonon_energy_meV": 22}, "ground_state": {"method": "r²SCAN", "program": "dft", "energy_above_hull_meV_per_atom": 0, "magnetic_order": "none"}, "notes_on_the_results": {"notes": ["The remaining notes are on the crystal's structure and ground state.", "Learned potentials relaxed some other structures of this formula and put them higher, and DFT didn't calculate them, so one may still be lower."]}, "run_times": {"this_property": ["r²SCAN single point, 2 runs (6 atoms): 7 s (75 k-points) and 10 s (847 k-points) on 4 vCPUs (Intel Xeon).", "r²SCAN relaxation (6 atoms, 320 k-points, 2 steps): 7 s on 4 vCPUs (AMD EPYC 9R45).", "r²SCAN DFPT electron–phonon coupling with its ground state, Boltzmann resistivity and Eliashberg equations (6 atoms, 144 k-points, 18-point q-mesh, 3,888-point fine k- and q-mesh): 17 min on 16 vCPUs (AMD EPYC).", "Together these used 4.6 vCPU-hours."]}}